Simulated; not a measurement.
{"formula": "Ba2B2O5", "space_group": "P-1", "property": "spin–orbit splittings at the band edges", "method": {"name": "r²SCAN with spin–orbit coupling", "program": "dft", "known_error": "In our tests on 11 semiconductors with no atom heavier than tellurium, r²SCAN's split-off energies were typically 5% under the measured ones (in Carrier and Wei, arXiv:cond-mat/0403409), while its gaps are usually too narrow, and its spin splittings have had only one test against measurement (Sakano et al., arXiv:1205.3005)."}, "notes": ["The bands, and so the gap, were made self-consistent with spin–orbit coupling, with no atom moved.", "The crystal has an inversion, which with time reversal keeps every level twofold, so no band's spins are split.", "Coordinates of k are in the reciprocal axes of the conventional cell.", "The remaining notes are on the crystal's structure and ground state.", "The gap in r²SCAN is typically 20 to 30% too narrow, by our tests."], "values": {"r²SCAN_gap_without_the_coupling_eV": 4.51, "r²SCAN_gap_with_the_coupling_eV": 4.51, "valence_top_at": "zone-boundary point k = (0, 0.5, 0)", "conduction_bottom_at": "Γ", "valence_spin_splitting_meV": 0, "valence_spin_splitting_coefficient_α_eV_Å": 0, "conduction_spin_splitting_meV": 0, "conduction_spin_splitting_coefficient_α_eV_Å": 0}, "structure": {"cell": {"a": 4.341, "b": 6.446, "c": 10.413, "alpha": 77.23, "beta": 88.77, "gamma": 86.83}, "sites": [["Ba", "2i", 0.2163, 0.1831, 0.0754], ["Ba", "2i", 0.2611, 0.7221, 0.5905], ["B", "2i", 0.3088, 0.6259, 0.2064], ["B", "2i", 0.3343, 0.1422, 0.6822], ["O", "2i", 0.1973, 0.4285, 0.2444], ["O", "2i", 0.2271, 0.1572, 0.5583], ["O", "2i", 0.285, 0.9764, 0.7841], ["O", "2i", 0.2873, 0.7509, 0.0836], ["O", "2i", 0.4715, 0.6894, 0.3088]], "relaxed_in": "r²SCAN", "starting_structure": "a calculated one from the Materials Project"}, "ground_state": {"method": "r²SCAN", "program": "dft", "energy_above_hull_meV_per_atom": 9, "magnetic_order": "none"}, "notes_on_the_results": {"notes": ["Without the coupling, neither edge is a threefold level that lies clear of the other bands, so no split-off energy is given."]}, "run_times": {"this_property": ["r²SCAN+SOC single point with band energies (18 atoms, 36 k-points, with a search for the band edges over many further k-points): 18 s on 16 vCPUs (AMD EPYC)."]}}